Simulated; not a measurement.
{"formula": "MnCoPtGa", "space_group": "F-43m", "property": "orbital make-up of the electronic states", "method": {"name": "r²SCAN, with Löwdin's projections of the states", "program": "our DFT code", "known_error": "In our tests on 61 crystals, our DFT code and VASP agreed within 0.05 eV on a centre and 1 point on a share nine times in ten, but another choice of orbitals often changes a share by 10 to 60% of itself, and typically moves a centre by 0.1 eV, or by 0.3 for an early metal's d and 0.7 for a metal's p."}, "notes": ["Our DFT code projects the states on free atoms' orbitals, made orthogonal by Löwdin's method, and our own script averages over energy, so counts and shares are approximate.", "A shell's centre is the mean energy of the middle 80% of its filled states, over all its element's atoms, and its marks are the means around their 10% and 90% points. Its count includes its share of the bonds, so a formally empty shell has one too.", "Energies are from the Fermi level, and states are counted down to −12 eV, or −17 for Ga 4s and Ga 4p. A shell may have gaps between its marks, so its centre is a mean and needn't be a level. Weight in a distant band can pull a mark far out, and the centre too.", "Densities of states are of both spins, and are converged to about 5%, except beside narrow peaks and in dips. Those at the Fermi level are averaged over about 0.1 eV, so beside a steep edge they take in its tail.", "The rest of the states lies in shells that aren't named, such as most elements' outer s, or in no orbital, as between the atoms. Most metals' empty p shells aren't projected on, so their neighbours' counts and shares take in part of that weight.", "These states are calculated without spin–orbit coupling, which would split Pt 5d.", "The remaining notes are on the crystal's structure and ground state.", "r²SCAN can give a metal moments that are too large, or that the real one lacks, and can choose the wrong order."], "structure": {"cell": {"a": 5.98}, "sites": [["Mn", "4a", 0, 0, 0], ["Co", "4c", 0.25, 0.25, 0.25], ["Pt", "4d", 0.75, 0.75, 0.75], ["Ga", "4b", 0.5, 0.5, 0.5]], "relaxed_in": "r²SCAN", "starting_structure": "a calculated one from the Open Quantum Materials Database"}, "values": {"filled_shells": {"Mn 3d": {"electrons_per_atom": 5.6, "centre_eV": -2.59, "lower_mark_eV": -4.9, "upper_mark_eV": -0.9}, "Co 3d": {"electrons_per_atom": 7.9, "centre_eV": -1.88, "lower_mark_eV": -4.0, "upper_mark_eV": -0.8}, "Pt 5d": {"electrons_per_atom": 9.0, "centre_eV": -4.12, "lower_mark_eV": -5.8, "upper_mark_eV": -1.7}, "Ga 4s": {"electrons_per_atom": 1.2, "centre_eV": -7.64, "lower_mark_eV": -9.7, "upper_mark_eV": -2.5}, "Ga 4p": {"electrons_per_atom": 2.7, "centre_eV": -4.08, "lower_mark_eV": -6.9, "upper_mark_eV": -1.0}}, "states_at_the_fermi_level_per_eV_per_atom": 0.25, "mean_states_per_eV_per_atom_in_ranges_from_the_fermi_level": {"−1.5 to 0 eV": 0.96, "−0.3 to 0 eV": 0.31, "0 to 0.3 eV": 0.22, "0 to 1.5 eV": 0.26}, "shares_at_the_fermi_level_percent": {"Mn 3d": 25, "Co 3d": 24, "Ga 4p": 19, "Pt 5d": 14, "Ga 4s": 3, "the rest": 15}, "states_at_the_fermi_level_per_eV_per_atom_of_its_element": {"Mn 3d": 0.25, "Co 3d": 0.25, "Pt 5d": 0.14, "Ga 4s": 0.033, "Ga 4p": 0.19}}, "ground_state": {"method": "r²SCAN", "program": "our DFT code", "energy_above_hull_meV_per_atom": 0, "magnetic_order": "ferromagnetic"}, "notes_on_the_results": {"notes": ["Within 1.5 eV of the Fermi level the density of states, per eV and atom and averaged over about 0.1 eV, is highest (1.96) at −1.20 eV. It stays above half of that from −2.28 to −0.68 eV, which reaches beyond those 1.5 eV. Within 1.5 eV of the Fermi level it is lowest (0.15) at +0.85 eV."]}, "run_times": {"this_property": ["Our DFT code, r²SCAN single point with density of states (4 atoms, 10×10×10 k-mesh, 19×19×19 k-mesh for the density of states, spin-polarised): 44 s on 4 vCPUs (AMD EPYC)."]}}